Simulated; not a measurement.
{"property": "hyperfine couplings of a paramagnetic defect, as ESR and ENDOR would see them", "host": "α-Al₂O₃", "formula": "Al2O3", "defect": "Sb on a site of Al", "symbol": "Sb_Al", "charge": -3, "spin_S": "1/2", "method": "Every coupling is calculated by DFT, and not measured, in the plane-wave PAW program VASP 6.6.1 (a patched build), with the tensors as in Szász, Hornos, Marsman and Gali (Phys. Rev. B 88, 075202). Each is under its method's name: the screened hybrid HSE06; DD-PBE0, an unscreened hybrid with a share of 1/ε∞ = 0.322 of exact exchange (with ε∞ from r²SCAN in our DFT code); the meta-GGA r²SCAN; or the GGA PBEsol. With less exact exchange a trapped carrier tends to spread further. The cell has 190 sites, on r²SCAN's lattice from our DFT code, with the Γ point alone, a cutoff of 400 eV and the PAW files Al_GW, O and Sb_d_GW. The starting structure and the spin came from an earlier search over sites, shapes and spins, in r²SCAN and HSE06 in our DFT code. HSE06 relaxed it at that spin, aiming at forces under 0.05 eV/Å. Each method was then made self-consistent at that one structure and spin, from HSE06's orbitals. The contact term includes VASP's perturbative term for the core's polarisation at O, which VASP finds with a GGA's potential in every method. It leaves out the frozen core's polarisation at Al and Sb. The calculation is scalar-relativistic, with no spin–orbit coupling, and so has no g shift and no orbital term. It has no vibrations either. Nuclear spins, moments and abundances are from EasySpin's table, after Stone (IAEA INDC(NDS)-0658 and 0650).", "lab_check": "For nuclei other than transition-metal guests' own, the method passed its check against 73 measured couplings of 45 centres: HSE06's median error in a coupling's size was 7%, with 65 within 30%. DD-PBE0's was 7%, r²SCAN's 10% and PBEsol's 19%. HSE06's median error in 16 measured quadrupole couplings' sizes was 8%, and 58 of 71 centres had the point group of their source's model. Signs weren't checked, and many of the measured values were read from abstracts or from others' tables. Another 8 measured centres have no finished calculation.", "known_error": "In tests in HSE06 on a few centres, the largest coupling of the atom with the most spin changed by up to 7% in a cell twice as large (5 centres, in SiC, AlN, Si₃N₄ and HfO₂), by up to 3% with a higher cutoff and finer grids (9 centres), and by under 1% when relaxed further (10). In the first two of those tests, weaker couplings changed by up to 11% and 6%. All of those were at the Γ point. For five more centres in smaller cells of InGaZnO₄, In₂O₃ and ZnO, three of them at a mean-value point, the higher cutoff and finer grids changed none by over 4%. In narrower gaps the spin reaches further, and the errors are larger: for Se⁺ in Si, in PBEsol, 512 sites on a mesh changed the nearest Si's coupling by about 20%, and a weaker one by over a factor of two. Each PAW file was tested on a few small radicals or free ions, against all-electron X2C in PySCF in the same functional, with the coupling's operator by our own code. Each isotope below has VASP's error in a for the worst test with s-like spin, and for the worst with pure p or d spin, whose a comes from polarisation alone, where there was such a test. Those errors are percentages of the all-electron HSE06 value, and a positive one lies on the side away from zero. With p or d spin, much of r²SCAN's and PBEsol's difference from HSE06 in a is this error in the core's treatment, so b and the atoms' spins compare the functionals more fairly. The field gradients weren't tested in that way. Quadrupole couplings of B, Zn, Ga, Ge and In may be somewhat off. Searching 47 defects again, with three times the random moves, found a state that was over 0.1 eV lower at 5 of their 154 stable charges (3%), all in oxides.", "definitions": "Couplings are for H = S·A·I, with the state's whole spin S, and include the sign of the isotope's magnetic moment. The isotropic part a is the contact term. The axial part b is half of the dipolar principal value of largest size, so an axial tensor has a + 2b along its axis and a − b across it. At g = 2, 28.0 MHz splits a line by 1 mT. Vzz is the electric field gradient's principal value of largest size, and η is |Vxx − Vyy|/|Vzz|. In the methods other than HSE06, b and Vzz are from the principal values whose axes lie nearest to HSE06's. An atom's spin is the net spin, in electrons, of all the space that is nearer to it than to any other atom, so a vacancy's is shared among its neighbours. The parts by angular momentum are those within its PAW sphere, which misses much of a diffuse orbital and can take in some of a neighbour's. Places are in Å from the defect's middle. They and the axes are in the Cartesian frame of the primitive cell below. A small v is a vacancy.", "notes": ["In the search this charge was never the lowest, at any Fermi level in the gap, so it would be seen only out of equilibrium, as after light or irradiation.", "The quadrupole coupling of Al may be somewhat too small, through its PAW file."], "structure_in_HSE06": {"in_words": "One Sb lies 0.79 Å from a 6-fold site of Al, with 3 O at 2.12 to 2.34 Å and 1 Al at 2.68 Å.", "atoms_as_element_x_y_z_spin": ["Sb 0.00 0.00 0.00 0.41", "O -1.14 1.78 0.12 0.05", "O 2.08 -0.40 0.08 0.08", "O -1.28 -1.96 0.10 0.11"]}, "spin_on_all_atoms_by_element": {"HSE06": {"Al": 0.13, "O": 0.46, "Sb": 0.41}, "DD-PBE0": {"Al": 0.13, "O": 0.45, "Sb": 0.42}, "r²SCAN": {"Al": 0.13, "O": 0.46, "Sb": 0.41}, "PBEsol": {"Al": 0.15, "O": 0.47, "Sb": 0.38}}, "isotopes": {"¹²¹Sb": {"I": "5/2", "γ/2π_MHz/T": 10.255, "Q_barn": -0.543, "natural_abundance_percent": 57.21, "tests_on_radicals": {"with s-like spin": {"all_electron_a_in_HSE06_MHz": 2781, "VASP's_error_percent": {"HSE06": 3, "r²SCAN": -2, "PBEsol": 7}}, "with pure p spin": {"all_electron_a_in_HSE06_MHz": -213, "VASP's_error_percent": {"HSE06": 0, "r²SCAN": 128, "PBEsol": -37}}, "VASP's_error_in_b_in_HSE06_percent": 0}}, "¹⁷O": {"I": "5/2", "γ/2π_MHz/T": -5.774, "Q_barn": -0.0256, "natural_abundance_percent": 0.038, "tests_on_radicals": {"with s-like spin": {"all_electron_a_in_HSE06_MHz": -275, "VASP's_error_percent": {"HSE06": 3, "r²SCAN": 15, "PBEsol": 6}}, "with pure p spin": {"all_electron_a_in_HSE06_MHz": -58.8, "VASP's_error_percent": {"HSE06": 5, "r²SCAN": 69, "PBEsol": 19}}, "VASP's_error_in_b_in_HSE06_percent": 2}}, "²⁷Al": {"I": "5/2", "γ/2π_MHz/T": 11.103, "Q_barn": 0.1466, "natural_abundance_percent": 100.0, "tests_on_radicals": {"with s-like spin": {"all_electron_a_in_HSE06_MHz": 640, "VASP's_error_percent": {"HSE06": -1, "r²SCAN": -5, "PBEsol": 0}}, "with pure p spin": {"all_electron_a_in_HSE06_MHz": -118, "VASP's_error_percent": {"HSE06": 4, "r²SCAN": 11, "PBEsol": -4}}, "VASP's_error_in_b_in_HSE06_percent": 0}}}, "about_the_shells": "No symmetry was imposed on the runs. The approximate point group has those of the crystal's operations that keep the nearby atoms within 0.07 Å (0.2 Å in a flexible network, if its bonds match), and the main spins and their couplings within 15%, in HSE06 or on a mesh if one was run. Spins and tensors are averaged over it, since the supercell and its k-point often have less symmetry than the defect. Where they split like nuclei by more than that, the group found is too low. A shell is the nuclei of one element that lie about as far from the defect's middle and whose principal values match within about 5% of the largest, by symmetry or by chance. Its values are their mean, and its place, neighbours and axis are those of one of them. Only the defect's own atoms, those with the most spin and the most strongly coupled are given, and none that lies nearly as close to the defect's image in the next cell. The values are for one frozen structure, whose spin can be gathered on fewer atoms than ESR finds. A real centre that hops or tunnels between like distortions shows their average, and one on another of the host's sites may differ.", "approximate_point_group": "C1", "shells": [{"nucleus": "¹²¹Sb", "count": 1, "role": "the defect's own and the one with the most spin in HSE06", "place_Å": "0.00 0.00 0.00", "neighbours": "3 O at 2.12 to 2.34 Å", "spin_on_each_atom": {"HSE06": 0.412, "DD-PBE0": 0.417, "r²SCAN": 0.409, "PBEsol": 0.379}, "spin_in_its_sphere_in_HSE06": {"s": -0.001, "p": 0.316, "d": 0.021, "f": 0.002}, "isotropic_a_MHz": {"HSE06": -402, "DD-PBE0": -437, "r²SCAN": -527, "PBEsol": -203}, "axial_b_MHz": {"HSE06": 457, "DD-PBE0": 464, "r²SCAN": 452, "PBEsol": 422}, "principal_values_in_HSE06_MHz": [-864, -855, 511], "axis_of_b_in_HSE06": "0.57 0.82 0.01", "quadrupole_coupling_eQVzz/h_MHz": {"HSE06": 1251, "DD-PBE0": 1271, "r²SCAN": 1240, "PBEsol": 1163}, "η_in_HSE06": 0.86}, {"nucleus": "¹⁷O", "count": 1, "place_Å": "-1.28 -1.96 0.10", "from_the_nearest_atom_with_the_most_spin_Å": 2.34, "neighbours": "3 Al at 1.78 to 1.86 Å and 1 Sb at 2.34 Å", "spin_on_each_atom": {"HSE06": 0.107, "DD-PBE0": 0.107, "r²SCAN": 0.11, "PBEsol": 0.111}, "spin_in_its_sphere_in_HSE06": {"s": 0.013, "p": 0.072}, "isotropic_a_MHz": {"HSE06": -117, "DD-PBE0": -119, "r²SCAN": -118, "PBEsol": -108}, "core's_part_of_a_in_HSE06_MHz": 11.3, "axial_b_MHz": {"HSE06": -15.6, "DD-PBE0": -15.6, "r²SCAN": -16.0, "PBEsol": -15.7}, "principal_values_in_HSE06_MHz": [-148, -101, -101], "axis_of_b_in_HSE06": "0.56 0.83 0.00", "quadrupole_coupling_eQVzz/h_MHz": {"HSE06": 3.66, "DD-PBE0": 3.75, "r²SCAN": 3.53, "PBEsol": 3.25}, "η_in_HSE06": 0.75}, {"nucleus": "²⁷Al", "count": 1, "place_Å": "2.27 1.25 0.91", "from_the_nearest_atom_with_the_most_spin_Å": 2.75, "neighbours": "6 O at 1.86 to 2.06 Å", "spin_on_each_atom": {"HSE06": 0.092, "DD-PBE0": 0.092, "r²SCAN": 0.095, "PBEsol": 0.09}, "spin_in_its_sphere_in_HSE06": {"s": 0.01, "p": 0.015, "d": 0.01}, "isotropic_a_MHz": {"HSE06": 97.1, "DD-PBE0": 91.6, "r²SCAN": 105, "PBEsol": 122}, "axial_b_MHz": {"HSE06": 8.28, "DD-PBE0": 8.29, "r²SCAN": 8.58, "PBEsol": 7.93}, "principal_values_in_HSE06_MHz": [114, 89.1, 88.6], "axis_of_b_in_HSE06": "0.94 0.21 0.27", "quadrupole_coupling_eQVzz/h_MHz": {"HSE06": 4.28, "DD-PBE0": 4.31, "r²SCAN": 4.2, "PBEsol": 4.12}, "η_in_HSE06": 0.36}, {"nucleus": "¹⁷O", "count": 1, "place_Å": "1.34 2.69 0.08", "from_the_nearest_atom_with_the_most_spin_Å": 3.0, "neighbours": "4 Al at 1.82 to 2.00 Å", "spin_on_each_atom": {"HSE06": 0.083, "DD-PBE0": 0.084, "r²SCAN": 0.085, "PBEsol": 0.081}, "spin_in_its_sphere_in_HSE06": {"s": 0.01, "p": 0.033}, "isotropic_a_MHz": {"HSE06": -98.1, "DD-PBE0": -97.5, "r²SCAN": -104, "PBEsol": -104}, "core's_part_of_a_in_HSE06_MHz": 4.22, "axial_b_MHz": {"HSE06": -7.37, "DD-PBE0": -7.52, "r²SCAN": -7.63, "PBEsol": -6.86}, "principal_values_in_HSE06_MHz": [-113, -90.7, -90.7], "axis_of_b_in_HSE06": "0.19 0.98 0.06", "quadrupole_coupling_eQVzz/h_MHz": {"HSE06": 2.26, "DD-PBE0": 2.27, "r²SCAN": 2.15, "PBEsol": 2.09}, "η_in_HSE06": 0.11}, {"nucleus": "¹⁷O", "count": 1, "place_Å": "2.08 -0.40 0.08", "from_the_nearest_atom_with_the_most_spin_Å": 2.12, "neighbours": "3 Al at 1.80 to 1.86 Å and 1 Sb at 2.12 Å", "spin_on_each_atom": {"HSE06": 0.078, "DD-PBE0": 0.078, "r²SCAN": 0.079, "PBEsol": 0.077}, "spin_in_its_sphere_in_HSE06": {"s": 0.007, "p": 0.045}, "isotropic_a_MHz": {"HSE06": -63.0, "DD-PBE0": -64.0, "r²SCAN": -69.0, "PBEsol": -59.4}, "core's_part_of_a_in_HSE06_MHz": 7.31, "axial_b_MHz": {"HSE06": -10.8, "DD-PBE0": -10.9, "r²SCAN": -11.2, "PBEsol": -10.1}, "principal_values_in_HSE06_MHz": [-84.6, -52.6, -51.8], "axis_of_b_in_HSE06": "-0.49 0.87 0.06", "quadrupole_coupling_eQVzz/h_MHz": {"HSE06": -1.85, "DD-PBE0": -1.89, "r²SCAN": -1.75, "PBEsol": -1.65}, "η_in_HSE06": 0.55}, {"nucleus": "¹⁷O", "count": 1, "place_Å": "0.85 1.44 2.39", "from_the_nearest_atom_with_the_most_spin_Å": 2.92, "neighbours": "4 Al at 1.86 to 2.06 Å", "spin_on_each_atom": {"HSE06": 0.045, "DD-PBE0": 0.045, "r²SCAN": 0.046, "PBEsol": 0.046}, "spin_in_its_sphere_in_HSE06": {"s": 0.004, "p": 0.024}, "isotropic_a_MHz": {"HSE06": -40.8, "DD-PBE0": -40.8, "r²SCAN": -42.4, "PBEsol": -42.6}, "core's_part_of_a_in_HSE06_MHz": 3.77, "axial_b_MHz": {"HSE06": -6.03, "DD-PBE0": -6.05, "r²SCAN": -6.34, "PBEsol": -5.78}, "principal_values_in_HSE06_MHz": [-52.8, -35.1, -34.3], "axis_of_b_in_HSE06": "-0.07 0.30 0.95", "quadrupole_coupling_eQVzz/h_MHz": {"HSE06": 3.42, "DD-PBE0": 3.45, "r²SCAN": 3.32, "PBEsol": 3.21}, "η_in_HSE06": 0.52}, {"nucleus": "¹⁷O", "count": 1, "place_Å": "-1.14 1.78 0.12", "from_the_nearest_atom_with_the_most_spin_Å": 2.12, "neighbours": "3 Al at 1.77 to 1.92 Å and 1 Sb at 2.12 Å", "spin_on_each_atom": {"HSE06": 0.05, "DD-PBE0": 0.05, "r²SCAN": 0.05, "PBEsol": 0.05}, "spin_in_its_sphere_in_HSE06": {"s": 0.003, "p": 0.025}, "isotropic_a_MHz": {"HSE06": -22.5, "DD-PBE0": -22.7, "r²SCAN": -25.6, "PBEsol": -22.6}, "core's_part_of_a_in_HSE06_MHz": 4.37, "axial_b_MHz": {"HSE06": -6.72, "DD-PBE0": -6.79, "r²SCAN": -6.81, "PBEsol": -6.38}, "principal_values_in_HSE06_MHz": [-35.9, -16.3, -15.2], "axis_of_b_in_HSE06": "1.00 -0.09 -0.03", "quadrupole_coupling_eQVzz/h_MHz": {"HSE06": -2.16, "DD-PBE0": -2.2, "r²SCAN": -2.05, "PBEsol": -1.94}, "η_in_HSE06": 0.39}, {"nucleus": "²⁷Al", "count": 1, "place_Å": "2.27 3.99 -0.79", "from_the_nearest_atom_with_the_most_spin_Å": 4.65, "neighbours": "6 O at 1.82 to 1.99 Å", "spin_on_each_atom": {"HSE06": 0.008, "DD-PBE0": 0.007, "r²SCAN": 0.008, "PBEsol": 0.009}, "spin_in_its_sphere_in_HSE06": {"s": 0.003, "p": 0.003, "d": 0.001}, "isotropic_a_MHz": {"HSE06": 31.8, "DD-PBE0": 29.6, "r²SCAN": 34.6, "PBEsol": 42.7}, "axial_b_MHz": {"HSE06": 1.58, "DD-PBE0": 1.56, "r²SCAN": 1.64, "PBEsol": 1.64}, "principal_values_in_HSE06_MHz": [35.0, 30.3, 30.2], "axis_of_b_in_HSE06": "-0.55 -0.55 0.62", "quadrupole_coupling_eQVzz/h_MHz": {"HSE06": -4.13, "DD-PBE0": -4.16, "r²SCAN": -3.99, "PBEsol": -4.0}, "η_in_HSE06": 0.49}], "agreement_between_methods": {"about": "Each is against HSE06. The overlap is 1 − Σ|s − s′|/Σ(|s| + |s′|) over all atoms, and is 1 where their spins are the same. The counts and the mean are over the shells above that have a principal value of 5 MHz or more in HSE06, and the mean is of the changes' sizes, in the principal value whose axis lies nearest to that of HSE06's largest.", "DD-PBE0": {"overlap_of_the_atoms'_spins": 0.99, "shells_with_the_same_sign_of_a": "8 of 8", "same_strongest_shell": true, "mean_change_in_the_largest_principal_value_percent": 3}, "r²SCAN": {"overlap_of_the_atoms'_spins": 0.99, "shells_with_the_same_sign_of_a": "8 of 8", "same_strongest_shell": true, "mean_change_in_the_largest_principal_value_percent": 7}, "PBEsol": {"overlap_of_the_atoms'_spins": 0.96, "shells_with_the_same_sign_of_a": "8 of 8", "same_strongest_shell": true, "mean_change_in_the_largest_principal_value_percent": 12}}, "host_crystal": {"space_group": "R-3c", "primitive_cell_Å": ["-4.7596 0.0000 0.0000", "2.3798 -4.1219 0.0000", "-2.3798 1.3740 4.3321"], "supercell_matrix": [[-2, -3, -1], [0, 2, -1], [3, 0, -1]], "nearest_image_Å": 12.7}, "run_times": ["a rough start in PBEsol or PBEsol+U, an HSE06 relaxation, and the couplings in HSE06 and then in the three other methods, in VASP (190 atoms): 6,284 s on 16 vCPUs (AMD EPYC)."]}